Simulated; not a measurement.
{"series": "AlN with 4 Sc on cation sites, in a cell of 48 formula units, as a film", "what_changes": "the strain", "about": "These values are gathered from the members' own records, and the series may have further members that aren't given here. A pair of members is compared in the methods that have both. The methods disagree on it if two put it in opposite orders, each by more than any stated margin, and it's otherwise too close to tell if one is within that margin. Signs are counted likewise. A percentage is null where the mean size is within the margin. Agreement between methods doesn't show that they're right.", "quantities": [{"quantity": "the wurtzite phase's gap, in eV", "methods_and_checks": ["DFT, from structures that the learned potential PET-MAD proposed. Each semilocal functional has its own relaxations, and any other method is a single point on those of r²SCAN+rVV10. A film is a bulk cell, strained from its own composition's stress-free wurtzite phase. The gap counts a defect's level. The nearest checks against measurements follow. The HSE06 gap, against AlScN, AlBN, AlYN and ZnMgO films: 12% off on 13 values (mark 10%); the changes are 39% off; 7 of 8 go the right way. This missed our marks."], "members": [{"member": "-3%", "r²SCAN+rVV10": 4.91, "r²SCAN": 4.93, "PBEsol": 4.32, "LDA": 4.33, "HSE06": 5.8}, {"member": "-2%", "r²SCAN+rVV10": 4.89, "r²SCAN": 4.91, "PBEsol": 4.3, "LDA": 4.31, "HSE06": 5.83}, {"member": "-1%", "r²SCAN+rVV10": 4.84, "r²SCAN": 4.85, "PBEsol": 4.21, "LDA": 4.26, "HSE06": 5.69}, {"member": "0%", "r²SCAN+rVV10": 4.67, "r²SCAN": 4.69, "PBEsol": 4.01, "LDA": 4.11, "HSE06": 5.48}, {"member": "1%", "r²SCAN+rVV10": 4.5, "r²SCAN": 4.52, "PBEsol": 3.81, "LDA": 3.94, "HSE06": 5.27}, {"member": "2%", "r²SCAN+rVV10": 4.31, "r²SCAN": 4.33, "PBEsol": 3.61, "LDA": 3.78, "HSE06": 5.06}, {"member": "3%", "r²SCAN+rVV10": 4.12, "r²SCAN": 4.14, "PBEsol": 3.41, "LDA": 3.61, "HSE06": 4.85}], "agreement": {"margin": 0.03, "all methods": {"on_each_member's_sign": {"agree": 7, "disagree": 0}, "on_each_pair's_order": {"agree": 20, "disagree": 0, "too_close_to_tell": 1}}, "r²SCAN against r²SCAN+rVV10": {"on_each_member's_sign": {"agree": 7, "disagree": 0}, "on_each_pair's_order": {"agree": 20, "disagree": 0, "too_close_to_tell": 1}, "mean_difference": 0.0186, "mean_absolute_difference_as_percent_of_the_mean_size": 0.4, "mean_absolute_difference_in_changes_between_members_as_percent_of_their_mean_size": 0.8}, "PBEsol against r²SCAN+rVV10": {"on_each_member's_sign": {"agree": 7, "disagree": 0}, "on_each_pair's_order": {"agree": 20, "disagree": 0, "too_close_to_tell": 1}, "mean_difference": -0.653, "mean_absolute_difference_as_percent_of_the_mean_size": 14.2, "mean_absolute_difference_in_changes_between_members_as_percent_of_their_mean_size": 16.5}, "LDA against r²SCAN+rVV10": {"on_each_member's_sign": {"agree": 7, "disagree": 0}, "on_each_pair's_order": {"agree": 20, "disagree": 0, "too_close_to_tell": 1}, "mean_difference": -0.557, "mean_absolute_difference_as_percent_of_the_mean_size": 12.1, "mean_absolute_difference_in_changes_between_members_as_percent_of_their_mean_size": 8.5}, "HSE06 against r²SCAN+rVV10": {"on_each_member's_sign": {"agree": 7, "disagree": 0}, "on_each_pair's_order": {"agree": 20, "disagree": 0, "too_close_to_tell": 1}, "mean_difference": 0.82, "mean_absolute_difference_as_percent_of_the_mean_size": 17.8, "mean_absolute_difference_in_changes_between_members_as_percent_of_their_mean_size": 25.6}}}, {"quantity": "the barrier to uniform reversal by the layered hexagonal structure, in meV per formula unit", "methods_and_checks": ["DFT, from structures that the learned potential PET-MAD proposed. Each semilocal functional has its own relaxations, and any other method is a single point on those of r²SCAN+rVV10. A film is a bulk cell, strained from its own composition's stress-free wurtzite phase. A barrier is its top over the starting state, so it leaves out the larger climb from any lower structure on the way. Barriers have no measured values. The nearest checks against measurements follow, for r²SCAN+rVV10. The steepest slope of a uniform reversal's energy against its polarisation, in stress-free cells, against alloy films' coercive fields: 4.0 times as large on 9 values (mark 50%). This missed our marks. In clamped AlScN it's 6 times. Films switch by nuclei and moving walls. That slope's relative changes, against those of coercive fields: the changes are 39% off; 12 of 14 go the right way. This met our marks."], "members": [{"member": "-3%", "r²SCAN+rVV10": 645.1, "r²SCAN": 645.2, "PBEsol": 599.7, "LDA": 616.5, "HSE06": 637.7}, {"member": "-2%", "r²SCAN+rVV10": 548.7, "r²SCAN": 551.3, "PBEsol": 504.6, "LDA": 516.7, "HSE06": 542.9}, {"member": "-1%", "r²SCAN+rVV10": 460.4, "r²SCAN": 465.0, "PBEsol": 418.0, "LDA": 426.0, "HSE06": 455.9}, {"member": "0%", "r²SCAN+rVV10": 379.1, "r²SCAN": 385.3, "PBEsol": 338.8, "LDA": 343.2, "HSE06": 375.9}, {"member": "1%", "r²SCAN+rVV10": 304.0, "r²SCAN": 311.4, "PBEsol": 266.1, "LDA": 267.4, "HSE06": 301.8}, {"member": "2%", "r²SCAN+rVV10": 234.2, "r²SCAN": 242.5, "PBEsol": 199.0, "LDA": 197.6, "HSE06": 232.9}, {"member": "3%", "r²SCAN+rVV10": 168.9, "r²SCAN": 177.8, "PBEsol": 136.8, "LDA": 133.1, "HSE06": 168.6}], "agreement": {"margin": 2.0, "all methods": {"on_each_member's_sign": {"agree": 7, "disagree": 0}, "on_each_pair's_order": {"agree": 21, "disagree": 0}}, "r²SCAN against r²SCAN+rVV10": {"on_each_member's_sign": {"agree": 7, "disagree": 0}, "on_each_pair's_order": {"agree": 21, "disagree": 0}, "mean_difference": 5.44, "mean_absolute_difference_as_percent_of_the_mean_size": 1.4, "mean_absolute_difference_in_changes_between_members_as_percent_of_their_mean_size": 1.8}, "PBEsol against r²SCAN+rVV10": {"on_each_member's_sign": {"agree": 7, "disagree": 0}, "on_each_pair's_order": {"agree": 21, "disagree": 0}, "mean_difference": -39.6, "mean_absolute_difference_as_percent_of_the_mean_size": 10.1, "mean_absolute_difference_in_changes_between_members_as_percent_of_their_mean_size": 2.8}, "LDA against r²SCAN+rVV10": {"on_each_member's_sign": {"agree": 7, "disagree": 0}, "on_each_pair's_order": {"agree": 21, "disagree": 0}, "mean_difference": -34.3, "mean_absolute_difference_as_percent_of_the_mean_size": 8.8, "mean_absolute_difference_in_changes_between_members_as_percent_of_their_mean_size": 1.6}, "HSE06 against r²SCAN+rVV10": {"on_each_member's_sign": {"agree": 7, "disagree": 0}, "on_each_pair's_order": {"agree": 21, "disagree": 0}, "mean_difference": -3.53, "mean_absolute_difference_as_percent_of_the_mean_size": 0.9, "mean_absolute_difference_in_changes_between_members_as_percent_of_their_mean_size": 1.5}}}, {"quantity": "the barrier on the lowest free path found, in meV per formula unit", "methods_and_checks": ["DFT, from structures that the learned potential PET-MAD proposed. Each semilocal functional has its own relaxations, and any other method is a single point on those of r²SCAN+rVV10. A film is a bulk cell, strained from its own composition's stress-free wurtzite phase. A barrier is its top over the starting state, so it leaves out the larger climb from any lower structure on the way. On a free path the rows of atoms needn't reverse in step, so its barrier depends on the cell's size. The main method is r²SCAN+rVV10. The other methods have only the saddle that is highest in the main one. Barriers have no measured values. The nearest checks against measurements follow, for r²SCAN+rVV10. The steepest slope of a uniform reversal's energy against its polarisation, in stress-free cells, against alloy films' coercive fields: 4.0 times as large on 9 values (mark 50%). This missed our marks. In clamped AlScN it's 6 times. Films switch by nuclei and moving walls. That slope's relative changes, against those of coercive fields: the changes are 39% off; 12 of 14 go the right way. This met our marks."], "members": [{"member": "-3%", "r²SCAN+rVV10": 91.0, "r²SCAN": 86.0, "PBEsol": 90.2, "LDA": 94.4, "HSE06": 86.5}, {"member": "-2%", "r²SCAN+rVV10": 87.1, "r²SCAN": 82.6, "PBEsol": 85.9, "LDA": 89.9, "HSE06": 83.1}, {"member": "-1%", "r²SCAN+rVV10": 85.9, "r²SCAN": 81.9, "PBEsol": 84.5, "LDA": 88.0, "HSE06": 82.6}, {"member": "0%", "r²SCAN+rVV10": 83.5, "r²SCAN": 79.9, "PBEsol": 81.6, "LDA": 85.0, "HSE06": 80.4}, {"member": "1%", "r²SCAN+rVV10": 80.0, "r²SCAN": 76.8, "PBEsol": 77.8, "LDA": 80.8, "HSE06": 77.2}, {"member": "2%", "r²SCAN+rVV10": 75.4, "r²SCAN": 72.8, "PBEsol": 72.5, "LDA": 75.0, "HSE06": 72.9}, {"member": "3%", "r²SCAN+rVV10": 70.5, "r²SCAN": 68.6, "PBEsol": 66.9, "LDA": 69.0, "HSE06": 68.4}], "agreement": {"margin": 2.0, "all methods": {"on_each_member's_sign": {"agree": 7, "disagree": 0}, "on_each_pair's_order": {"agree": 19, "disagree": 0, "too_close_to_tell": 2}}, "r²SCAN against r²SCAN+rVV10": {"on_each_member's_sign": {"agree": 7, "disagree": 0}, "on_each_pair's_order": {"agree": 19, "disagree": 0, "too_close_to_tell": 2}, "mean_difference": -3.54, "mean_absolute_difference_as_percent_of_the_mean_size": 4.3, "mean_absolute_difference_in_changes_between_members_as_percent_of_their_mean_size": 15.3}, "PBEsol against r²SCAN+rVV10": {"on_each_member's_sign": {"agree": 7, "disagree": 0}, "on_each_pair's_order": {"agree": 20, "disagree": 0, "too_close_to_tell": 1}, "mean_difference": -2.0, "mean_absolute_difference_as_percent_of_the_mean_size": 2.4, "mean_absolute_difference_in_changes_between_members_as_percent_of_their_mean_size": 13.9}, "LDA against r²SCAN+rVV10": {"on_each_member's_sign": {"agree": 7, "disagree": 0}, "on_each_pair's_order": {"agree": 20, "disagree": 0, "too_close_to_tell": 1}, "mean_difference": 1.24, "mean_absolute_difference_as_percent_of_the_mean_size": 2.2, "mean_absolute_difference_in_changes_between_members_as_percent_of_their_mean_size": 24.7}, "HSE06 against r²SCAN+rVV10": {"on_each_member's_sign": {"agree": 7, "disagree": 0}, "on_each_pair's_order": {"agree": 20, "disagree": 0, "too_close_to_tell": 1}, "mean_difference": -3.19, "mean_absolute_difference_as_percent_of_the_mean_size": 3.9, "mean_absolute_difference_in_changes_between_members_as_percent_of_their_mean_size": 11.8}}}, {"quantity": "the polarisation that reverses by the layered hexagonal structure, in μC/cm²", "methods_and_checks": ["DFT, from structures that the learned potential PET-MAD proposed. Each semilocal functional has its own relaxations, and any other method is a single point on those of r²SCAN+rVV10. A film is a bulk cell, strained from its own composition's stress-free wurtzite phase. The nearest checks against measurements follow, for r²SCAN+rVV10. The polarisation, against the remanent one of AlScN, AlBN, AlYN, AlGdN, GaScN and ZnMgO films: 7% off on 15 values (mark 10%); the changes are 37% off; 6 of 6 go the right way. This met our marks."], "members": [{"member": "-3%", "r²SCAN+rVV10": 144.9, "r²SCAN": 144.5, "PBEsol": 144.2, "LDA": 146.6}, {"member": "-2%", "r²SCAN+rVV10": 139.7, "r²SCAN": 139.3, "PBEsol": 138.8, "LDA": 141.1}, {"member": "-1%", "r²SCAN+rVV10": 134.5, "r²SCAN": 134.3, "PBEsol": 133.5, "LDA": 135.6}, {"member": "0%", "r²SCAN+rVV10": 129.3, "r²SCAN": 129.2, "PBEsol": 128.2, "LDA": 130.1}, {"member": "1%", "r²SCAN+rVV10": 124.2, "r²SCAN": 124.2, "PBEsol": 122.8, "LDA": 124.6}, {"member": "2%", "r²SCAN+rVV10": 119.1, "r²SCAN": 119.2, "PBEsol": 117.3, "LDA": 118.9}, {"member": "3%", "r²SCAN+rVV10": 113.8, "r²SCAN": 114.1, "PBEsol": 111.6, "LDA": 112.9}], "agreement": {"margin": 0.3, "all methods": {"on_each_member's_sign": {"agree": 7, "disagree": 0}, "on_each_pair's_order": {"agree": 21, "disagree": 0}}, "r²SCAN against r²SCAN+rVV10": {"on_each_member's_sign": {"agree": 7, "disagree": 0}, "on_each_pair's_order": {"agree": 21, "disagree": 0}, "mean_difference": -0.1, "mean_absolute_difference_as_percent_of_the_mean_size": 0.2, "mean_absolute_difference_in_changes_between_members_as_percent_of_their_mean_size": 2.3}, "PBEsol against r²SCAN+rVV10": {"on_each_member's_sign": {"agree": 7, "disagree": 0}, "on_each_pair's_order": {"agree": 21, "disagree": 0}, "mean_difference": -1.3, "mean_absolute_difference_as_percent_of_the_mean_size": 1.0, "mean_absolute_difference_in_changes_between_members_as_percent_of_their_mean_size": 4.6}, "LDA against r²SCAN+rVV10": {"on_each_member's_sign": {"agree": 7, "disagree": 0}, "on_each_pair's_order": {"agree": 21, "disagree": 0}, "mean_difference": 0.614, "mean_absolute_difference_as_percent_of_the_mean_size": 0.7, "mean_absolute_difference_in_changes_between_members_as_percent_of_their_mean_size": 8.1}}}]}